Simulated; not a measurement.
{"material": "amorphous Si₈₆N₁₄ at 2.344 g/cm³", "family": "covalent amorphous films", "design": {"base": "Si", "second": "N", "second_percent": 14, "third": null, "third_percent": 0, "fourth": null, "fourth_percent": 0, "packing": 96}, "nominal_atomic_percent": {"N": 14.0, "Si": 86.0}, "method": "One cell of this glass, which learned potentials quenched from the melt and DFT then relaxed. One cell's values scatter about the glass's. Springs hindered gas molecules from forming while it was hot, and where there is Si they also hinder any O from bonding to C or H. The density is an input. So fast a quench leaves far more dangling bonds than a real film has, and the composition may really crystallise or unmix. VASP then calculated the cells in r²SCAN+rVV10 at one k-point, without spin. A cell counts as relaxed if no force is over 0.15 eV/Å. A learned potential proposes how the ions follow a strain or a field, and directions in which it slides are pinned. That can leave one cell's modulus a fifth too high. The moduli are Voigt's averages, an upper bound. Neighbours are counted within 0.4 Å of the sum of their covalent radii but not across four-membered rings, and their means are over the atoms other than hydrogen. The mean bond length averages each kind of bond's median, and leaves out bonds to hydrogen. The formation energy is from the elements' crystals and molecules, whose runs had their own cutoff and k-meshes, with no correction. The electrons' responses are plain r²SCAN's. The spectrum is of independent electrons on a finer mesh, with the empty bands raised by HSE06's shift. The index is at 633 nm, from ε∞ in a finite field, with that spectrum's dispersion. A defect's absorption can pull a cell's index below √ε∞.", "check_against_measurements": {"summary": "Against measurements on deposited films, at their measured densities, this method's mean error, and its root-mean-square error in a change, were: Young's modulus 15% high and 31% (9 cases, and 4 with no value); index 31% high and 76% (10 cases, and 7 with no value); dielectric constant κ 4% low and 23% (13 cases, and 1 with no value). Over amorphous materials of all sorts, they were 1% high and 2% for 50 bond lengths, and 1% high and 13% for 53 coordination numbers. The index did no better than predicting no change. No formation energy or thermal conductivity was compared.", "properties": {"Young's modulus": {"bar": "missed, with an error in a change of 31%, against a bar of 22% and 143% for predicting no change", "least_change_taken_as_resolved": "37%"}, "dielectric constant κ": {"bar": "missed, with an error in a change of 23%, against a bar of 15% and 40% for predicting no change", "least_change_taken_as_resolved": "27%"}, "mean bond length": {"bar": "missed, with an error in a change of 2.7% among films, against a bar of 2% and 22% for predicting no change", "least_change_taken_as_resolved": "4%"}, "mean coordination number": {"bar": "missed, with an error in a change of 13% (15% among films), against a bar of 10% and 69% for predicting no change", "least_change_taken_as_resolved": "17%"}}, "failed": {"refractive index": "an error in a change of 76%, against a bar of 3.5% and 18% for predicting no change"}}, "atoms_in_the_cell": {"N": 14, "Si": 86}, "density_g_per_cm3": 2.344, "youngs_modulus_gpa": 124.775, "mean_coordination": 3.82, "mean_bond_length_angstrom": 2.233, "formation_energy_ev_per_atom": -0.002, "pressure_gpa": -0.79, "bulk_modulus_gpa": 83.174, "shear_modulus_gpa": 49.911, "failures": [], "structure_from_the_learned_potential": {"cubic_cell_side_angstrom": 12.276, "positions_angstrom": {"N": [[5.987, 5.852, 6.462], [10.837, 5.189, 7.582], [2.308, 1.769, 2.134], [7.949, 1.149, 8.58], [0.835, 4.092, 1.325], [11.921, 1.971, 2.868], [11.38, 11.503, 0.231], [1.448, 3.906, 3.96], [9.315, 3.17, 8.709], [10.122, 5.543, 10.268], [10.163, 0.833, 10.469], [6.563, 3.498, 8.087], [8.204, 5.735, 8.241], [8.55, 7.854, 9.833]], "Si": [[2.645, 5.005, 9.007], [1.08, 2.904, 2.591], [10.422, 2.792, 2.521], [5.651, 2.841, 4.622], [0.226, 7.308, 3.473], [2.7, 9.984, 7.115], [10.684, 10.78, 3.338], [11.397, 4.508, 1.137], [3.501, 6.584, 4.732], [12.086, 7.895, 5.686], [7.797, 10.239, 8.213], [0.24, 7.33, 11.422], [5.043, 0.778, 9.592], [4.576, 7.867, 0.118], [3.265, 2.117, 0.683], [11.56, 0.617, 9.371], [2.725, 0.825, 9.331], [12.208, 0.389, 3.581], [8.917, 1.888, 9.861], [9.683, 3.755, 4.577], [9.487, 10.928, 6.666], [5.841, 3.028, 9.656], [1.167, 11.56, 10.063], [1.283, 9.0, 2.107], [2.746, 11.448, 5.259], [11.59, 5.16, 11.154], [6.856, 2.117, 1.066], [7.929, 2.368, 5.356], [1.776, 0.065, 2.162], [6.103, 11.593, 6.041], [11.3, 3.919, 6.476], [0.372, 7.887, 9.156], [5.304, 5.733, 11.811], [2.157, 5.315, 1.345], [5.068, 11.444, 2.616], [5.969, 9.356, 7.024], [1.129, 4.316, 5.594], [11.544, 11.618, 7.407], [9.604, 4.848, 8.76], [6.562, 5.239, 7.991], [11.455, 10.047, 1.259], [8.939, 1.2, 1.599], [10.264, 9.324, 5.184], [9.053, 5.933, 3.788], [12.238, 2.574, 8.265], [7.604, 5.373, 12.184], [1.945, 1.799, 7.315], [4.186, 4.247, 0.989], [5.939, 3.783, 2.484], [0.852, 3.817, 10.044], [7.252, 5.774, 2.236], [2.93, 3.921, 6.978], [10.581, 7.986, 0.362], [7.941, 10.798, 11.98], [7.624, 9.254, 10.264], [4.838, 5.092, 9.689], [7.977, 2.614, 7.668], [7.042, 10.188, 1.911], [4.209, 8.988, 8.604], [0.692, 10.039, 8.354], [10.727, 6.525, 2.217], [8.839, 7.398, 8.084], [2.502, 7.256, 8.455], [1.722, 1.952, 11.198], [8.178, 12.269, 5.217], [8.64, 7.599, 5.455], [11.142, 6.901, 7.607], [4.856, 8.28, 3.985], [2.193, 7.524, 0.487], [5.764, 11.645, 11.312], [6.702, 12.273, 8.204], [0.742, 12.18, 12.26], [4.739, 4.828, 5.737], [9.128, 6.781, 11.059], [1.817, 5.619, 3.567], [9.879, 0.002, 12.02], [7.513, 3.102, 11.352], [5.057, 0.613, 0.835], [8.579, 11.62, 3.024], [6.073, 7.944, 2.041], [2.155, 7.87, 6.239], [2.946, 10.461, 3.093], [0.785, 0.332, 5.801], [4.689, 0.483, 4.632], [5.244, 9.389, 10.687], [6.306, 7.47, 5.682]]}}, "structure_relaxed_by_dft": {"cubic_cell_side_angstrom": 12.276, "positions_angstrom": {"N": [[6.014, 5.841, 6.453], [10.843, 5.161, 7.579], [2.317, 1.786, 2.108], [7.956, 1.138, 8.588], [0.829, 4.104, 1.323], [11.931, 1.982, 2.869], [11.382, 11.485, 0.222], [1.459, 3.925, 3.961], [9.295, 3.169, 8.738], [10.138, 5.55, 10.266], [10.151, 0.841, 10.492], [6.576, 3.49, 8.078], [8.211, 5.739, 8.241], [8.609, 7.869, 9.816]], "Si": [[2.648, 5.025, 9.029], [1.089, 2.913, 2.578], [10.425, 2.789, 2.524], [5.638, 2.831, 4.615], [0.24, 7.267, 3.493], [2.663, 10.028, 7.13], [10.693, 10.776, 3.344], [11.383, 4.51, 1.126], [3.537, 6.582, 4.742], [12.098, 7.892, 5.704], [7.769, 10.22, 8.18], [0.244, 7.331, 11.427], [5.044, 0.78, 9.612], [4.6, 7.89, 0.139], [3.297, 2.117, 0.657], [11.534, 0.635, 9.374], [2.743, 0.81, 9.329], [12.217, 0.388, 3.558], [8.894, 1.891, 9.888], [9.664, 3.735, 4.575], [9.45, 10.953, 6.652], [5.842, 3.023, 9.651], [1.148, 11.561, 10.025], [1.277, 8.991, 2.126], [2.714, 11.463, 5.25], [11.603, 5.162, 11.148], [6.853, 2.131, 1.091], [7.904, 2.362, 5.352], [1.761, 0.075, 2.106], [6.066, 11.625, 6.054], [11.252, 3.867, 6.487], [0.391, 7.86, 9.156], [5.325, 5.758, 11.803], [2.172, 5.304, 1.321], [5.054, 11.423, 2.623], [5.928, 9.354, 6.993], [1.136, 4.063, 5.625], [11.504, 11.624, 7.416], [9.606, 4.842, 8.773], [6.573, 5.229, 7.989], [11.458, 10.034, 1.273], [8.939, 1.204, 1.595], [10.281, 9.349, 5.201], [9.051, 5.931, 3.818], [12.215, 2.578, 8.282], [7.619, 5.377, 12.188], [1.925, 1.81, 7.321], [4.209, 4.247, 0.957], [5.933, 3.807, 2.493], [0.858, 3.829, 10.043], [7.257, 5.783, 2.249], [2.969, 3.95, 7.007], [10.582, 7.986, 0.38], [7.947, 10.794, 11.974], [7.651, 9.259, 10.24], [4.853, 5.096, 9.688], [7.989, 2.601, 7.659], [7.045, 10.184, 1.903], [4.193, 9.025, 8.611], [0.649, 10.022, 8.351], [10.726, 6.509, 2.233], [8.874, 7.387, 8.078], [2.529, 7.267, 8.439], [1.737, 1.954, 11.183], [8.137, 12.268, 5.193], [8.61, 7.64, 5.44], [11.16, 6.881, 7.616], [4.842, 8.331, 4.013], [2.193, 7.523, 0.494], [5.78, 11.646, 11.329], [6.692, 0.0, 8.214], [0.727, 12.196, 12.222], [4.761, 4.807, 5.724], [9.152, 6.787, 11.056], [1.885, 5.627, 3.537], [9.872, 12.261, 12.033], [7.486, 3.102, 11.356], [5.074, 0.607, 0.854], [8.585, 11.611, 3.015], [6.067, 7.933, 2.078], [2.175, 7.896, 6.23], [2.92, 10.517, 3.066], [0.733, 0.35, 5.803], [4.663, 0.492, 4.616], [5.273, 9.393, 10.693], [6.285, 7.471, 5.683]]}}, "run_times": ["melt and quenches on learned NEPs in LAMMPS, and an anneal on PET-MAD-S 1.6, 6 runs (100 atoms): 4,361 to 4,563 s each on 4 vCPUs (AMD EPYC).", "r²SCAN+rVV10 relaxation in VASP, 6 runs (100 atoms): 287 to 1,006 s each on 16 vCPUs (AMD EPYC, Intel Xeon).", "r²SCAN response to a field in VASP, with no result, 3 runs: 66 to 140 s each on 16 vCPUs (AMD EPYC, Intel Xeon).", "r²SCAN+rVV10 elastic constants in VASP, 6 runs (100 atoms): 1,189 to 3,548 s each on 16 vCPUs (AMD EPYC).", "HSE06 levels in VASP, 4 runs (100 atoms): 128 to 310 s each on 16 vCPUs (AMD EPYC).", "r²SCAN optical spectrum in VASP, 4 runs (100 atoms): 614 to 942 s each on 16 vCPUs (AMD EPYC).", "r²SCAN response to a field in VASP (100 atoms): 2,953 s on 16 vCPUs (AMD EPYC).", "r²SCAN+rVV10 force constants in VASP (100 atoms): 1,356 s on 16 vCPUs (Intel Xeon)."]}